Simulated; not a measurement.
{"formula": "TlPu2I6", "space_group": "P-31m", "property": "refractive index and optical absorption", "method": {"name": "r²SCAN+rVV10 by independent particles, moved to HSE06's gap, without excitons, local fields, phonons or spin–orbit coupling", "program": "dft", "known_error": "We have no test on magnets, and in our tests on 54 other crystals with direct gaps over 1.2 eV, it missed the refractive index measured below the gap by 3% on average."}, "notes": ["Spin–orbit coupling, which is left out, splits a partly filled f shell, and may change the gap and this spectrum markedly.", "The onsets share the error of HSE06's gap. We have no test on such magnets, and in our tests on four magnetic dioxides of actinides HSE06 missed the measured gap by 0.3 eV on average.", "The remaining notes are on the crystal's structure and ground state.", "A partly filled 5f shell has several states in r²SCAN, and a calculation can end in one that is up to 0.1 eV per atom above the lowest, with another gap and another ranking of the magnetic orders.", "r²SCAN puts the filled 5f levels of plutonium too high and the empty ones too low, so the real gap may be much wider than r²SCAN's, as it was by 1.5 to 2 eV in our tests of three dioxides.", "r²SCAN+rVV10 can choose the wrong magnetic order, or give one to a crystal that really has none."], "caution": "Some of these results are doubtful; see the notes after them.", "structure": {"cell": {"a": 7.995, "c": 7.396}, "sites": [["Tl", "1a", 0, 0, 0], ["Pu", "2d", "1/3", "2/3", 0.5], ["I", "6k", 0.3627, 0, 0.2501]], "relaxed_in": "r²SCAN+rVV10", "starting_structure": "a calculated one from the Alexandria database"}, "values": {"refractive_index_at_long_wavelengths": 2.6, "electronic_permittivity": 7.11, "refractive_index_at_589_nm": 2.29, "refractive_index_at_589_nm_by_polarisation": {"across c": 2.27, "along c": 2.34}, "birefringence_at_long_wavelengths": 1.261, "birefringence_at_589_nm": 0.268, "abbe_number": null, "onset_of_direct_absorption_at_1_per_μm_eV": 0.53, "onset_above_band_gap_eV": 0.0, "onset_of_direct_absorption_at_10_per_μm_eV": 0.56, "direct_absorption_at_589_nm_per_μm": 3.3, "efficiency_of_an_ideal_solar_cell_0.5_μm_thick_by_direct_absorption_percent": 11.3}, "ground_state": {"method": "r²SCAN+rVV10", "program": "dft", "energy_above_hull_meV_per_atom": 21, "magnetic_order": "ferromagnetic", "kind_of_order_is_decided_in_this_method": false}, "notes_on_the_results": {"notes": ["Every transition is moved up by 0.31 eV, which makes the least direct gap 0.53 eV, as in HSE06. That is also its band gap.", "The transition across r²SCAN+rVV10's least direct gap, at L, is weak: its Kane energy 2|p|²/m is 0.03 eV, as a mean over polarisations (0.04 across c and 0.00 along c). No transition at that point up to 3.0 eV higher has a mean Kane energy of 1 eV. But absorption is strong just above that gap, so the transition across the least direct gap doesn't describe the edge.", "Some polarisation reaches 1 per μm at 0.53 eV, but from 0.92 to 1.13 eV none does, and only at 2.01 eV do they all. By axis, it is first reached at 0.53 eV across c and 1.82 eV along c. In between, the strongest absorption falls back to 0.22 per μm, at 0.96 eV.", "Up to 8 eV, the mean ε₂, smoothed by 0.1 eV, has peaks of 8.2 at 0.6 eV, 1.2 at 2.8 eV, 6.6 at 5.7 eV and 5.0 at 8.0 eV.", "Light of 589 nm lies above the direct gap, so the index there is the real part of a complex one, which we haven't tested and which can change fast with the wavelength. The mean index rises by 0.0429 from 656 to 486 nm, for an Abbe number of 30.0, which doesn't count, since the crystal absorbs at or near those wavelengths.", "The mean indices, the absorption, its onsets and the efficiency are from n and k averaged over the three principal polarisations, whose permittivities are the eigenvalues of the complex tensor. The electronic permittivity is the mean of those eigenvalues in the static limit, and so needn't be the mean index squared. At 589 nm the three polarisations have indices of 2.13, 2.35 and 2.38, and coefficients 4πk/λ of 5.3, 2.2 and 2.4 per μm. The calculated state has less symmetry than the space group, so the principal polarisations aren't those that the space group singles out, and this spectrum is that of one domain. A figure across c is from ε averaged over that plane. The onsets that are given for single polarisations are for linear ones, which needn't be these. Where the polarisations differ much, a real film or powder can be far from their mean, depending on its grains' size and orientation.", "Sunlight (AM1.5G) offers 65.7 mA/cm² above the band gap of 0.53 eV, of which a film 500 nm thick on a mirror, with no reflection at its front, absorbs 47.1. With only the radiative loss of a perfect absorber with that gap, a film's efficiency would be 11.3%. That is as uncertain as the absorption near the edge.", "Part of the solar current comes from photon energies at which a polarisation has a negative ε₁, and a flat face would reflect over 90% of its light. Leaving those k out would lower the efficiency from 11.3 to 9.2%.", "The shift exceeds the gap that it corrects, so the strength of the absorption near the edge is uncertain. Where that absorption is strong, the index is uncertain too, even at long wavelengths. In a magnet one shift for all transitions is crude, and those within an ion's own shell, which colour many such crystals, are missing. Its magnetic order, with its orbitals, has less symmetry than the given structure, and so adds to any difference between polarisations. Domains, or warmth, would average that part out. With Tl and Pu, spin–orbit coupling could lower the edge by anything from almost nothing to about 1.2 eV, and no value from this spectrum is corrected for that. If p, d or f levels of Tl, Pu and I form a band edge, spin–orbit coupling mixes them, which can brighten a weak or forbidden transition, though not one that parity forbids, and can shrink the spread between polarisations. r²SCAN+rVV10 misplaces the f levels of Pu, so the transitions from or to them are unreliable.", "The order of its orbitals, or a slight distortion, splits polarisations that the given structure makes alike, so the spread of the onsets is unsure, and the birefringence may owe something to that order.", "The remaining notes are on the crystal's structure and ground state.", "The ground state's moments on plutonium are the spins alone, without the orbital moments that spin–orbit coupling brings. The real moments on plutonium, and their order, may be quite different, or they may vanish.", "A distortion to a lower symmetry strains the crystal by up to 1.3% and shifts atoms by up to 0.03 Å, which is averaged out in the structure that is given.", "A run with spin–orbit coupling can settle in several states, so it was started both afresh and from the saved density of a run without the coupling. The start from the density gives the values with the coupling, since it ended 36 meV per Pu atom below the fresh start, which had no gap, or one under 0.05 eV. These starts can't rule out a still lower state. Each run that read the density was on the DFT code, and its time includes a repeat of the run that saved it."]}, "run_times": {"this_property": ["HSE06 single point with band energies, 3 runs (9 atoms, 3×3×3 k-mesh, bands at 8 k-points, spin-polarised): 8.4 min to 1.8 h each on 16 vCPUs, summing to 2.3 h.", "PBEsol+U single point, 2 runs (9 atoms, 8 k-points, spin-polarised): 12 to 62 s each on 4 vCPUs.", "PBEsol+U search for the lowest filling of the orbitals (9 atoms, 8 k-points, spin-polarised, light settings): 2.4 min on 4 vCPUs (AMD EPYC).", "r²SCAN+rVV10 single point with independent-particle optics, 2 runs (9 atoms, 90 k-points, spin-polarised): 3.0 min (1 k-point for the optics, 38 empty bands) and 9.4 min (92 empty bands, k·p interpolation between the k-points) on 16 vCPUs.", "Together these used 40 vCPU-hours."]}}